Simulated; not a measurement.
{"formula": "Mg4Ga3", "space_group": "P6_3/m", "property": "plasma frequency and Fermi velocity", "method": {"name": "r²SCAN", "program": "The DFT code and BoltzTraP2 26.3.1", "known_error": "In our tests on 28 metals, its plasma frequencies missed the measured ones by 13% in the median and were mostly too high, most of all in the magnets Fe and FeSn, at 1.7 and 2.6 times the measured."}, "notes": ["BoltzTraP2 interpolated the bands from 1720 irreducible k-points. The sums over the Fermi surface are at 300 K, without spin–orbit coupling. The plasma frequency is Drude's, unscreened. All electrons are taken to have one mean free path λ, which isn't calculated. Correlations that make electrons heavier are left out."], "caution": "The crystal's structure or ground state is in some doubt; see the notes after the results.", "values": {"plasma_frequency_eV": 5.91, "rms_fermi_velocity_1e5_m_per_s": 8.69, "resistivity_times_mean_free_path_1e-16_ohm_m2": 13.2, "lowest_plasma_frequency_eV": 5.79, "highest_plasma_frequency_eV": 6.13, "resistivity_times_mean_free_path_along_best_axis_1e-16_ohm_m2": 11.9, "resistivity_times_mean_free_path_along_worst_axis_1e-16_ohm_m2": 13.9}, "structure": {"cell": {"a": 8.045, "c": 4.849}, "sites": [["Mg", "2c", "1/3", "2/3", 0.25], ["Mg", "6h", 0.0208, 0.2391, 0.25], ["Ga", "6h", 0.4693, 0.3832, 0.25]], "relaxed_in": "r²SCAN", "starting_structure": "a calculated one from the Open Quantum Materials Database"}, "ground_state": {"method": "r²SCAN", "program": "dft", "energy_above_hull_meV_per_atom": 99, "magnetic_order": "none"}, "notes_on_the_results": {"notes": ["The plasma frequency is 5.79 eV in the ab plane and 6.13 along c, with a root mean square of 5.91. On their own k-mesh, these sums have 0.34 states per eV and atom at the Fermi level.", "The resistivity times λ is 13.9 × 10⁻¹⁶ Ω m² in the ab plane and 11.9 along c, with a harmonic mean of 13.2.", "The remaining notes are on the crystal's structure and ground state.", "Another structure of this formula, one from Alexandria in space group P-3, lies 60 meV per atom below the crystal."]}, "run_times": {"this_property": ["r²SCAN single point with band energies, 9 runs (14 atoms, 200 k-points): from 9 s (bands at 48 k-points) to 56 s (bands at 1,720 k-points) on 16 vCPUs, summing to 4.4 min.", "BoltzTraP2, band interpolation and Boltzmann transport, 5 runs (14 atoms, 6 bands): from 6 s (48 irreducible k-points) to 20 s (1,720 irreducible k-points) on 4 vCPUs (AMD EPYC), summing to 53 s.", "Together these used 74 vCPU-minutes."]}}